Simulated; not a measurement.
{"formula": "Ti6AuZn5", "space_group": "Cmmm", "property": "relaxed structure and formation energy", "method": {"name": "r²SCAN", "program": "dft", "known_error": "On alloys and other crystals with few anions or none in our tests, it missed measured formation enthalpies by 0.05 eV per atom and volumes by 1.5% on average. Its competing phases and elements may have used any of our builds. Put on one zero, their energies agreed within 0.13 meV per atom in nine of ten, but about one magnetic run in fifty ended in another state."}, "notes": ["A learned potential took the relaxation's first steps, and DFT finished it. No distortion of lower symmetry was looked for, except any that an order of spins or orbitals brings, so the crystal may be unstable against one.", "The values with spin–orbit coupling rest on a further run, with no atom moved and the spins started along c. All the others leave it out.", "The hull is built from a list of measured and predicted phases of these elements, in the same method. Most of those were relaxed by a learned potential and then loosely by DFT, which in a few left the potential's cell as it was.", "In our tests the cohesive energies of 22 transition metals missed by 0.4 eV per atom on average, and a compound carries its elements' errors in proportion.", "The states at the Fermi level are averaged over about 0.1 eV.", "A label such as Ti1 counts that element's sites, in the structure's order.", "The formation energy is relative to ω-Ti (lower in r²SCAN than its usual form), fcc Au and hcp Zn.", "Our list of phases has no other structure of this formula, so none was compared.", "r²SCAN can give a metal moments that are too large, or that the real one lacks, and can choose the wrong order."], "caution": "Some of these results are doubtful; see the notes after them.", "structure": {"cell": {"a": 3.979, "b": 11.967, "c": 7.869}, "sites": [["Ti", "4k", 0, 0, 0.2541], ["Ti", "8n", 0, 0.3324, 0.2534], ["Au", "2b", 0.5, 0, 0], ["Zn", "2c", 0.5, 0, 0.5], ["Zn", "4i", 0, 0.1662, 0], ["Zn", "4j", 0, 0.1666, 0.5]], "relaxed_in": "r²SCAN", "before_relaxation": {"source": "a calculated one from the Alexandria database", "space_group": "Cmmm", "cell": {"a": 4.507, "b": 13.531, "c": 6.263}, "sites": [["Ti", "4k", 0, 0, 0.2584], ["Ti", "8n", 0, 0.3303, 0.2533], ["Au", "2b", 0.5, 0, 0], ["Zn", "2c", 0.5, 0, 0.5], ["Zn", "4i", 0, 0.1659, 0], ["Zn", "4j", 0, 0.1663, 0.5]]}}, "values": {"formation_energy_eV_per_atom": -0.3, "energy_above_hull_meV_per_atom": 18, "cohesive_energy_eV_per_atom": 3.54, "band_gap_eV": 0.0, "states_at_fermi_level_per_eV_per_atom": 0.49, "unenhanced_sommerfeld_coefficient_mJ_per_K2_per_mol_of_atoms": 1.16, "density_g_per_cm3": 7.19, "volume_Å3_per_atom": 15.61, "magnetic_order": "antiferromagnetic", "kind_of_order_is_decided_in_this_method": true, "net_moment_μB_per_formula_unit": 0.0, "formation_energy_with_spin_orbit_eV_per_atom": -0.309, "band_gap_with_spin_orbit_eV": 0.0, "states_at_fermi_level_with_spin_orbit_per_eV_per_atom": 0.5, "dimensions_of_bonding": 3, "is_polar": false, "nearest_neighbours_Å": {"Ti–Zn": 2.78, "Au–Zn": 2.81}, "neighbours": {"Ti1": "6 Zn (4 at 2.78 and 2 at 2.82 Å), 2 Au at 2.82 Å and 4 Ti at 2.82 Å [cuboctahedron]", "Ti2": "7 Zn (3 at 2.78, 1 at 2.79 and 3 at 2.82 Å), 4 Ti (2 at 2.80 and 2 at 2.82 Å) and 1 Au at 2.83 Å [cuboctahedron]", "Au": "4 Zn at 2.81 Å and 8 Ti (4 at 2.82 and 4 at 2.83 Å) [cuboctahedron]", "Zn1": "8 Ti (4 at 2.78 and 4 at 2.79 Å) and 4 Zn at 2.82 Å [cuboctahedron]", "Zn2": "2 Au at 2.81 Å, 8 Ti at 2.82 Å and 2 Zn at 2.83 Å [cuboctahedron]", "Zn3": "8 Ti at 2.78 Å and 4 Zn at 2.82 Å [cuboctahedron]"}, "shortest_distances_of_other_pairs_Å": {"Au–Au": 3.98}, "lowest_mixture_of_other_formulas": [{"formula": "TiZn2", "space_group": "P6_3/mmc", "share_of_atoms": 0.5, "formation_energy_eV_per_atom": -0.29, "structure_is_from": "the Materials Project"}, {"formula": "Ti3Au", "space_group": "Pm-3n", "share_of_atoms": 0.333, "formation_energy_eV_per_atom": -0.387, "structure_is_from": "the Materials Project"}, {"formula": "TiZn", "space_group": "P4/mmm", "share_of_atoms": 0.167, "formation_energy_eV_per_atom": -0.263, "structure_is_by_analogy": true}], "energy_above_that_mixture_meV_per_atom": 18}, "notes_on_the_results": {"notes": ["The crystal's relaxation moved far from the starting structure."]}, "run_times": {"relaxation_and_ground_state": ["The learned potential PET-MAD, first guess at the structure, which DFT may not use (12 atoms): 11 s on 4 vCPUs (AMD EPYC).", "r²SCAN single point, 13 runs (12 atoms): from 9 s (216 k-points, light settings) to 1.8 min (216 k-points, spin-polarised, light settings) on 4 vCPUs (AMD EPYC), summing to 7.9 min.", "r²SCAN single point, 42 runs (spin-polarised): from 10 s (12 atoms, 300 k-points, light settings) to 68 s (24 atoms, 210 k-points, light settings) on 16 vCPUs (AMD EPYC), summing to 18 min.", "r²SCAN relaxation, 9 runs (spin-polarised): from 21 s (12 atoms, 192 k-points, 5 steps) to 1.8 min (24 atoms, 96 k-points, 12 steps) on 16 vCPUs (AMD EPYC), summing to 7.7 min.", "r²SCAN single point, 4 runs (spin-polarised, light settings): from 62 s (12 atoms, 216 k-points) to 4.0 min (24 atoms, 108 k-points) on 16 vCPUs (AMD EPYC), summing to 7.7 min.", "r²SCAN single point with band energies (24 atoms, 288 k-points, bands at 130 k-points, spin-polarised): 82 s on 16 vCPUs (AMD EPYC).", "r²SCAN single point with density of states (24 atoms, 54 k-points, 432-point k-mesh for the density of states, spin-polarised): 52 s on 16 vCPUs (AMD EPYC).", "r²SCAN+SOC single point with density of states (24 atoms, 54 k-points, 432-point k-mesh for the density of states): 2.7 min on 16 vCPUs (AMD EPYC).", "Together these used 11 vCPU-hours."]}}